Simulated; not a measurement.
{"formula": "Y3Zn3Al2", "space_group": "Cmcm", "property": "relaxed structure and formation energy", "method": {"name": "r²SCAN", "program": "dft", "known_error": "On alloys and other crystals with few anions or none in our tests, it missed measured formation enthalpies by 0.05 eV per atom and volumes by 1.5% on average. Its competing phases and elements may have used any of our builds. Put on one zero, their energies agreed within 0.13 meV per atom in nine of ten, but about one magnetic run in fifty ended in another state."}, "notes": ["A learned potential took the relaxation's first steps, and DFT finished it. No distortion of lower symmetry was looked for, except any that an order of spins or orbitals brings, so the crystal may be unstable against one.", "The hull is built from a list of measured and predicted phases of these elements, in the same method. Most of those were relaxed by a learned potential and then loosely by DFT, which in a few left the potential's cell as it was.", "In our tests the cohesive energies of 22 transition metals missed by 0.4 eV per atom on average, and a compound carries its elements' errors in proportion.", "The states at the Fermi level are averaged over about 0.1 eV.", "A label such as Y1 counts that element's sites, in the structure's order.", "The formation energy is relative to hcp Y (ferromagnetic in r²SCAN, unlike the real metal; the moments lower that metal by about 40 meV per Y atom), hcp Zn and fcc Al.", "Our list of phases has no other structure of this formula, so none was compared."], "caution": "Some of these results are doubtful; see the notes after them.", "values": {"formation_energy_eV_per_atom": -0.475, "energy_above_hull_meV_per_atom": 11, "cohesive_energy_eV_per_atom": 3.47, "band_gap_eV": 0.0, "states_at_fermi_level_per_eV_per_atom": 0.63, "unenhanced_sommerfeld_coefficient_mJ_per_K2_per_mol_of_atoms": 1.49, "density_g_per_cm3": 5.06, "volume_Å3_per_atom": 21.21, "magnetic_order": "ferromagnetic", "kind_of_order_is_decided_in_this_method": false, "net_moment_μB_per_formula_unit": 0.43, "dimensions_of_bonding": 3, "is_polar": false, "nearest_neighbours_Å": {"Zn–Al": 2.56, "Y–Zn": 3.07}, "neighbours": {"Y1": "5 Zn (2 at 3.09, 2 at 3.12 and 1 at 3.16 Å), 4 Al at 3.24 Å and 6 Y (2 at 3.67 and 4 at 3.75 Å)", "Y2": "7 Zn (4 at 3.07, 2 at 3.21 and 1 at 3.47 Å), 4 Al (2 at 3.13, 1 at 3.17 and 1 at 3.27 Å) and 4 Y (1 at 3.67, 1 at 3.72 and 2 at 3.75 Å)", "Zn1": "2 Al at 2.65 Å (117° apart) and 7 Y (4 at 3.07, 2 at 3.12 and 1 at 3.16 Å)", "Zn2": "3 Al (2 at 2.56 and 1 at 2.73 Å), 1 Zn at 2.59 Å and 6 Y at 3.07 to 3.47 Å", "Al": "4 Zn (2 at 2.56, 1 at 2.65 and 1 at 2.73 Å) and 6 Y at 3.13 to 3.27 Å"}, "shortest_distances_of_other_pairs_Å": {"Al–Al": 3.6}, "lowest_mixture_of_other_formulas": [{"formula": "YZnAl", "space_group": "Pnma", "share_of_atoms": 0.75, "formation_energy_eV_per_atom": -0.52, "structure_is_by_analogy": true}, {"formula": "YZn", "space_group": "Pm-3m", "share_of_atoms": 0.25, "formation_energy_eV_per_atom": -0.386}], "energy_above_that_mixture_meV_per_atom": 11}, "structure": {"cell": {"a": 4.353, "b": 10.776, "c": 14.467}, "sites": [["Y", "4c", 0, 0.13, 0.25], ["Y", "8f", 0, 0.4154, 0.1119], ["Zn", "4c", 0, 0.8371, 0.25], ["Zn", "8f", 0, 0.1099, 0.0367], ["Al", "8f", 0, 0.2917, 0.5943]], "relaxed_in": "r²SCAN", "before_relaxation": {"source": "a calculated one from the Alexandria database", "space_group": "Cmcm", "cell": {"a": 4.394, "b": 10.751, "c": 14.575}, "sites": [["Y", "4c", 0, 0.1305, 0.25], ["Y", "8f", 0, 0.4148, 0.1109], ["Zn", "4c", 0, 0.8399, 0.25], ["Zn", "8f", 0, 0.1108, 0.0367], ["Al", "8f", 0, 0.2922, 0.596]]}}, "notes_on_the_results": {"notes": ["The relaxed crystal is itself among the listed phases, one from Alexandria.", "The magnetic order is undecided, since a rougher run with opposed spins, which are slight within the atomic spheres, ended near or below parallel spins and wasn't followed up. DFT often gives a metal weak moments that the real one lacks, so this one's may not be real."]}, "run_times": {"relaxation_and_ground_state": ["The learned potential PET-MAD, first guess at the structure, which DFT may not use (16 atoms): 12 s on 4 vCPUs (AMD EPYC).", "r²SCAN single point, 2 runs (16 atoms): 14 s (40 k-points, spin-polarised) and 16 s (120 k-points, light settings) on 4 vCPUs (AMD EPYC).", "r²SCAN single point, 8 runs (spin-polarised): from 12 s (16 atoms, 120 k-points, light settings) to 41 s (16 atoms, 288 k-points) on 16 vCPUs (AMD EPYC), summing to 3.4 min.", "r²SCAN relaxation, 2 runs (16 atoms, spin-polarised): 50 s (120 k-points, 7 steps) and 61 s (288 k-points, 5 steps) on 16 vCPUs (AMD EPYC).", "r²SCAN single point with band energies (16 atoms, 288 k-points, bands at 150 k-points, spin-polarised): 57 s on 16 vCPUs (AMD EPYC).", "Together these used 1.7 vCPU-hours."]}}